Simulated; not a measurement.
{"formula": "Ti3Fe8Ge", "space_group": "R3m", "property": "relaxed structure and formation energy", "method": {"name": "r²SCAN", "program": "dft", "known_error": "On magnetic metals in our tests, it missed measured formation enthalpies by 0.08 eV per atom and volumes by 2% on average. Its competing phases and elements may have used any of our builds. Put on one zero, their energies agreed within 0.13 meV per atom in nine of ten, but about one magnetic run in fifty ended in another state."}, "notes": ["A learned potential took the relaxation's first steps, and DFT finished it. No distortion of lower symmetry was looked for, except any that an order of spins or orbitals brings, so the crystal may be unstable against one.", "The hull is built from a list of measured and predicted phases of these elements, in the same method. Most of those were relaxed by a learned potential and then loosely by DFT, which in a few left the potential's cell as it was.", "In our tests the cohesive energies of 22 transition metals missed by 0.4 eV per atom on average, and a compound carries its elements' errors in proportion.", "The states at the Fermi level are averaged over about 0.1 eV.", "A label such as Ti1 counts that element's sites, in the structure's order.", "The formation energy is relative to ω-Ti (lower in r²SCAN than its usual form), ferromagnetic bcc Fe and diamond Ge.", "Our list of phases has no other structure of this formula, so none was compared.", "r²SCAN puts the magnetic metals Cr, Fe and Co too low in energy beside many of their compounds, so one that has been made can seem unstable, most of all where that element is among its competing phases. In our tests, the formation energies of CoSb, Co₂P, Zr₂Co, HfCo₂, FeGe, FeSi and Cr₃Si lay about 0.1 to 0.2 eV per atom above measured ones, but those of Pt's alloys with Cr or Fe (CrPt₃, FePt, FePt₃ and Fe₃Pt) lay about as far below.", "r²SCAN can give a metal moments that are too large, or that the real one lacks, and can choose the wrong order."], "values": {"formation_energy_eV_per_atom": -0.155, "energy_above_hull_meV_per_atom": 91, "cohesive_energy_eV_per_atom": 4.76, "band_gap_eV": 0.0, "states_at_fermi_level_per_eV_per_atom": 0.54, "unenhanced_sommerfeld_coefficient_mJ_per_K2_per_mol_of_atoms": 1.28, "density_g_per_cm3": 6.97, "volume_Å3_per_atom": 13.17, "magnetic_order": "ferrimagnetic", "kind_of_order_is_decided_in_this_method": true, "net_moment_μB_per_formula_unit": 15.27, "dimensions_of_bonding": 3, "is_polar": true, "nearest_neighbours_Å": {"Fe–Fe": 2.4, "Ti–Fe": 2.79, "Fe–Ge": 2.8}, "neighbours": {"Ti1": "12 Fe (3 at 2.80, 3 at 2.82 and 6 at 2.85 Å), 3 Ge at 2.93 Å and 1 Ti at 3.00 Å", "Ti2": "12 Fe (3 at 2.81, 3 at 2.82 and 6 at 2.83 Å) and 4 Ti (3 at 2.97 and 1 at 3.00 Å)", "Ti3": "12 Fe (6 at 2.79, 3 at 2.84 and 3 at 2.88 Å), 1 Ge at 2.91 Å and 3 Ti at 2.97 Å", "Fe1": "6 Fe at 2.41 Å, 3 Ti at 2.82 Å and 3 Ge at 2.82 Å [icosahedron]", "Fe2": "6 Fe (3 at 2.40 and 3 at 2.41 Å) and 6 Ti (3 at 2.82 and 3 at 2.84 Å) [icosahedron]", "Fe3": "6 Fe (1 at 2.40 and 5 at 2.41 Å), 1 Ge at 2.80 Å and 5 Ti (2 at 2.83, 2 at 2.85 and 1 at 2.88 Å) [icosahedron]", "Fe4": "6 Fe (2 at 2.40, 2 at 2.41 and 2 at 2.42 Å), 4 Ti (2 at 2.79, 1 at 2.80 and 1 at 2.81 Å) and 2 Ge at 2.84 Å [icosahedron]", "Ge": "12 Fe (3 at 2.80, 3 at 2.82 and 6 at 2.84 Å) and 4 Ti (1 at 2.91 and 3 at 2.93 Å)"}, "lowest_mixture_of_other_formulas": [{"formula": "Ti2Fe3Ge", "space_group": "P6_3/mmc", "share_of_atoms": 0.5, "formation_energy_eV_per_atom": -0.383, "structure_is_by_analogy": true}, {"formula": "TiFe2", "space_group": "Fd-3m", "share_of_atoms": 0.25, "formation_energy_eV_per_atom": -0.218, "structure_is_by_analogy": true}, {"formula": "Fe", "share_of_atoms": 0.25}], "energy_above_that_mixture_meV_per_atom": 91}, "structure": {"cell": {"a": 4.816, "c": 23.599}, "sites": [["Ti", "3a", 0, 0, 0], ["Ti", "3a", 0, 0, 0.1272], ["Ti", "3a", 0, 0, 0.5046], ["Fe", "3a", 0, 0, 0.3141], ["Fe", "3a", 0, 0, 0.8141], ["Fe", "9b", 0.1666, 0.8334, 0.3977], ["Fe", "9b", 0.1672, 0.8328, 0.8972], ["Ge", "3a", 0, 0, 0.628]], "relaxed_in": "r²SCAN", "before_relaxation": {"source": "a guess, made by putting other elements into a known structure and scaling its cell", "space_group": "R3m", "cell": {"a": 4.81, "c": 23.571}, "sites": [["Ti", "3a", 0, 0, 0], ["Ti", "3a", 0, 0, 0.1255], ["Ti", "3a", 0, 0, 0.5021], ["Fe", "3a", 0, 0, 0.3134], ["Fe", "3a", 0, 0, 0.8132], ["Fe", "9b", 0.1661, 0.8339, 0.3974], ["Fe", "9b", 0.1669, 0.8331, 0.8959], ["Ge", "3a", 0, 0, 0.6271]]}}, "notes_on_the_results": {"notes": ["The TiFe₂ in the mixture lies 7 meV per atom below a measured form, which is in space group P6_3/mmc (COD 1539904)."]}, "run_times": {"relaxation_and_ground_state": ["The learned potential PET-OMat, first guess at the structure, which DFT may not use (12 atoms): 13 s on 4 vCPUs (AMD EPYC).", "r²SCAN single point (12 atoms, 64 k-points, spin-polarised): 41 s on 4 vCPUs (AMD EPYC).", "r²SCAN relaxation, 2 runs (12 atoms, 256 k-points, spin-polarised): 27 s (6 steps) and 1.9 min (8 steps) on 16 vCPUs (AMD EPYC).", "r²SCAN single point, 21 runs (12 atoms, 242 k-points, light settings): from 10 s to 57 s (spin-polarised) on 4 vCPUs, summing to 11 min.", "r²SCAN single point, 38 runs (spin-polarised): from 11 s (24 atoms, 121 k-points, light settings) to 2.0 min (12 atoms, 242 k-points, light settings) on 16 vCPUs, summing to 22 min.", "r²SCAN single point with band energies (12 atoms, 500 k-points, bands at 154 k-points, spin-polarised): 27 s on 16 vCPUs (AMD EPYC).", "Together these used 7.4 vCPU-hours."]}}